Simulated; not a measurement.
{"formula": "Y3FeZn", "space_group": "C2/m", "property": "plasma frequency and Fermi velocity", "method": {"name": "r²SCAN", "program": "The DFT code and BoltzTraP2 26.3.1", "known_error": "In our tests on 28 metals, its plasma frequencies missed the measured ones by 13% in the median and were mostly too high, most of all in the magnets Fe and FeSn, at 1.7 and 2.6 times the measured."}, "notes": ["BoltzTraP2 interpolated the bands from 1796 irreducible k-points. The sums over the Fermi surface are at 300 K, without spin–orbit coupling. The plasma frequency is Drude's, unscreened. All electrons are taken to have one mean free path λ, which isn't calculated. Correlations that make electrons heavier are left out.", "These are the figures of the magnetic order that is given, and can change much with that order.", "The remaining notes are on the crystal's structure and ground state.", "r²SCAN puts the magnetic metals Cr, Fe and Co too low in energy beside many of their compounds, so one that has been made can seem unstable, most of all where that element is among its competing phases.", "r²SCAN can give a metal moments that are too large, or that the real one lacks, and can choose the wrong order."], "values": {"plasma_frequency_eV": 2.2, "rms_fermi_velocity_1e5_m_per_s": 2.5, "resistivity_times_mean_free_path_1e-16_ohm_m2": 27.9, "lowest_plasma_frequency_eV": 1.89, "highest_plasma_frequency_eV": 2.61, "resistivity_times_mean_free_path_along_best_axis_1e-16_ohm_m2": 21.8, "resistivity_times_mean_free_path_along_worst_axis_1e-16_ohm_m2": 35.0, "spin_polarisation_of_current_percent": 7}, "structure": {"cell": {"a": 15.94, "b": 3.71, "c": 8.476, "beta": 87.76}, "sites": [["Y", "4i", 0.0667, 0, 0.194], ["Y", "4i", 0.2264, 0, 0.8164], ["Y", "4i", 0.4015, 0, 0.4421], ["Fe", "4i", 0.2204, 0, 0.4337], ["Zn", "4i", 0.4219, 0, 0.084]], "relaxed_in": "r²SCAN", "starting_structure": "a calculated one from the Alexandria database"}, "ground_state": {"method": "r²SCAN", "program": "dft", "energy_above_hull_meV_per_atom": 92, "magnetic_order": "ferromagnetic"}, "notes_on_the_results": {"notes": ["The plasma frequency is 2.61 eV along b, 2.03 at 24° from [10−1] and 1.89 at 10° from [101], with a root mean square of 2.20.", "The resistivity times λ is 21.8 × 10⁻¹⁶ Ω m² along b, 30.3 at 19° from [10−1] and 35.0 at 15° from [101], with a harmonic mean of 27.9.", "The mean plasma frequency is 1.60 eV for the majority spin and 1.50 eV for the minority spin, which add in squares. In these sums the two spins have 0.34 and 0.40 states per eV and atom, with root-mean-square velocities of 2.69 and 2.33 × 10⁵ m/s. With one relaxation time, the current's spin polarisation is 7%, in favour of the majority spin."]}, "run_times": {"this_property": ["r²SCAN single point with band energies, 9 runs (10 atoms, 640 k-points, spin-polarised): from 70 s (bands at 96 k-points) to 2.2 min (bands at 320 k-points) on 16 vCPUs, summing to 13 min.", "BoltzTraP2, band interpolation and Boltzmann transport, 4 runs (10 atoms, 17 bands): from 6 s (96 irreducible k-points) to 19 s (1,796 irreducible k-points) on 4 vCPUs (AMD EPYC), summing to 38 s.", "Together these used 3.5 vCPU-hours."]}}